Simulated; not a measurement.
{"formula": "CsCe2NiS5", "space_group": "Immm", "property": "electric field gradients and quadrupole couplings", "method": {"name": "r²SCAN", "program": "our DFT code", "known_error": "In our tests on 74 crystals, none a known magnet or with a U, 83 quadrupole couplings lay typically 10% from the measured ones, but small ones can be far off, and in four salts with nearly degenerate d orbitals Fe's Mössbauer splittings were mostly 1.6 to 3 times too large."}, "notes": ["The gradients are for atoms at rest. Vzz is the tensor's principal value of largest size. A coupling is the size of eQVzz/h, for the isotope's tabulated quadrupole moment Q (Stone, IAEA, INDC(NDS)-0833, 2021). A site's number counts its element's sites in the structure's order.", "Spin–orbit coupling is left out, which can move the gradients at and beside Ce. In our tests it moved some heavy elements' by next to nothing, and Bi's in Bi₂Se₃ by over half.", "The gradient at Ni is less sure than the known error says. In our repeats of gradients over 0.3 × 10²¹ V/m² that passed our other checks, our DFT code's and VASP's sizes differed by over a quarter at 17 of 48 sites of Ni and 12 of 44 of Ir, against 4% of all others.", "The gradients are those of the magnetic state, whose order, uneven filling of the orbitals or slight distortion can give a site a gradient or an asymmetry that the structure's symmetry forbids. Where it makes a site's atoms differ, the largest is given. An NQR line leaves out the hyperfine field of that order, which would split it.", "The remaining notes are on the crystal's structure and ground state.", "r²SCAN leaves the 4f electron of trivalent Ce at the Fermi level, which can make an insulator a metal. A partly filled 4f shell has several states in r²SCAN, and a calculation can end in one that is up to 0.1 eV per atom above the lowest.", "Without a U, r²SCAN can turn an insulating sulfide or selenide with moments into a metal, as r²SCAN did GaV₄S₈ in our tests, though most such metals had no gap in HSE06 either.", "r²SCAN can give a metal moments that are too large, or that the real one lacks, and can choose the wrong order."], "caution": "Some of these results are doubtful; see the notes after them.", "structure": {"cell": {"a": 4.545, "b": 7.163, "c": 13.447}, "sites": [["Cs", "2a", 0, 0, 0], ["Ce", "4j", 0.5, 0, 0.2977], ["Ni", "2c", 0.5, 0.5, 0], ["S", "2d", 0.5, 0, 0.5], ["S", "8l", 0, 0.2294, 0.3532]], "relaxed_in": "r²SCAN", "starting_structure": "a calculated one from the Alexandria database"}, "values": {"sites": {"Cs": {"Vzz_1e21_V_per_m2": 5.43, "asymmetry": 0.86, "isotope": "133Cs", "quadrupole_coupling_size_MHz": 0.451, "highest_NQR_line_MHz": 0.089}, "Ce": {"Vzz_1e21_V_per_m2": null}, "Ni": {"Vzz_1e21_V_per_m2": -7.98, "asymmetry": 0.2, "isotope": "61Ni", "quadrupole_coupling_size_MHz": 31.3, "highest_NQR_line_MHz": 15.7}, "S1": {"Vzz_1e21_V_per_m2": 9.39, "asymmetry": 0.48, "Vzz_axis": "along a (towards a neighbouring Ni)", "isotope": "33S", "quadrupole_coupling_size_MHz": 15.8, "highest_NQR_line_MHz": 8.17}, "S2": {"Vzz_1e21_V_per_m2": 4.19, "asymmetry": 0.26, "Vzz_axis": "along its bonds to Ce and Ni", "isotope": "33S", "quadrupole_coupling_size_MHz": 7.02, "highest_NQR_line_MHz": 3.55}}}, "ground_state": {"method": "r²SCAN", "program": "our DFT code", "energy_above_hull_meV_per_atom": 41, "magnetic_order": "antiferromagnetic"}, "notes_on_the_results": {"notes": ["In 10²¹ V/m², Vzz comes out as −3.33 (asymmetry 0.33) at Ce. That isn't given as a value, since the f shell may be partly filled, and this calculation can't be relied on for which of its orbitals are filled.", "By Löwdin's projections, S1's p orbital along the axis of Vzz holds 1.50 electrons, and the two across it 1.60 each on average; S2's p orbital along the axis of Vzz holds 1.52 electrons, and the two across it 1.58 each on average. These counts move charge from anions to cations, so they compare only between sites with like neighbours, and to about 0.03 electron. In our tests an imbalance of under 0.2 electron followed the gradient poorly.", "At Cs and Ni, a coarser mesh of k-points may change the gradient by up to a quarter, or by 0.04 × 10²¹ V/m² where it is small.", "Where the asymmetry is near 1, Vzz's sign and axis say little."]}, "run_times": {"this_property": ["Our DFT code, r²SCAN single point with electric field gradients, 2 runs (18 atoms, spin-polarised): 2.0 min (245 k-points) and 11 min (480 k-points) on 16 vCPUs.", "Our DFT code, r²SCAN single point (18 atoms, 245 k-points, spin-polarised): 5.8 min on 16 vCPUs (Intel Xeon).", "Together these used 5.1 vCPU-hours."]}}